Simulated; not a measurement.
{"formula": "NaCuSe2", "space_group": "Pnnm", "property": "spin–orbit splittings at the band edges", "method": {"name": "r²SCAN with spin–orbit coupling", "program": "dft", "known_error": "In our tests on 11 semiconductors with no atom heavier than tellurium, r²SCAN's split-off energies were typically 5% under the measured ones (in Carrier and Wei, arXiv:cond-mat/0403409), while its gaps are usually too narrow, and its spin splittings have had only one test against measurement (Sakano et al., arXiv:1205.3005)."}, "notes": ["The bands, and so the gap, were made self-consistent with spin–orbit coupling, with no atom moved.", "The crystal has an inversion, which with time reversal keeps every level twofold, so no band's spins are split.", "Coordinates of k are in the reciprocal axes of the conventional cell.", "The remaining notes are on the crystal's structure and ground state.", "r²SCAN puts Cu's and Ag's filled d levels too high, so such a compound's gap is typically 0.6 to 1.1 eV too narrow, and can close."], "values": {"r²SCAN_gap_without_the_coupling_eV": 0.7, "r²SCAN_gap_with_the_coupling_eV": 0.6, "valence_top_at": "Γ", "conduction_bottom_at": "near k = (0.35, 0, 0.21)", "valence_split_off_energy_eV": 0.19, "valence_spin_splitting_meV": 0, "valence_spin_splitting_coefficient_α_eV_Å": 0, "conduction_spin_splitting_meV": 0, "conduction_spin_splitting_coefficient_α_eV_Å": 0}, "structure": {"cell": {"a": 6.753, "b": 7.559, "c": 3.543}, "sites": [["Na", "2a", 0, 0, 0], ["Cu", "2d", 0, 0.5, 0.5], ["Se", "4g", 0.168, 0.3634, 0]], "relaxed_in": "r²SCAN", "starting_structure": "a calculated one, made by putting other elements into a structure from the Materials Project or the Crystallography Open Database and relaxing it with the learned potential PET-OMat"}, "ground_state": {"method": "r²SCAN", "program": "dft", "energy_above_hull_meV_per_atom": 11, "magnetic_order": "none"}, "notes_on_the_results": {"notes": ["Without the coupling, the valence edge at Γ has three levels within 203 meV. With it, the second pair of levels there lies 163 meV lower than the first, and the third 299 meV lower. That fits one threefold level which the crystal field has split, with a split-off energy of 187 meV, though the levels' orbitals weren't examined. The coupling has the reverse of its sign in p orbitals, so papers often give this energy a minus sign.", "Without the coupling, the conduction edge isn't a threefold level that lies clear of the other bands, so it gets no split-off energy."]}, "run_times": {"this_property": ["r²SCAN+SOC single point with band energies (8 atoms, 84 k-points, with a search for the band edges over many further k-points): 11 s on 16 vCPUs (Intel Xeon)."]}}